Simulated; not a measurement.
{"formula": "AuGaS2", "space_group": "Cc", "property": "point defect", "of": {"defect": "interstitial Au"}, "method": {"name": "r²SCAN supercell at one k-point, searched from several starting structures in PBEsol, corrected for its size, and set against HSE06's band edges", "program": "VASP 6.6.1, with our DFT code for the band edges and the permittivity, and pydefect 0.10.1 for the correction"}, "notes": ["Charges from +3 to −3 were calculated, in a supercell of 48 atoms whose images lie 10.6 Å apart. There, at one mean-value k-point, away from Γ, VASP relaxed 16 defect structures with PBEsol, and then, with r²SCAN, the best at each charge that the defect held. A relaxation stops, often at its first step in the second functional, once it is predicted to gain under 4 meV more in the first or 8 meV in the second, and that gain is counted. One that runs out of steps may have up to 50 meV left. The size correction (after Kumagai and Oba) uses a static permittivity of 8.5 to 10.8 by axis.", "Each charge's spin was chosen at a k-point that splits degenerate levels, and in PBEsol unless another came close there, so a higher one may be the true one. Only its likeliest places were calculated, so a lower one may have been missed. Only the nearest neighbours are listed, so longer bonds may be left out.", "The remaining notes are on the crystal's structure and ground state.", "The gap in r²SCAN is typically 20 to 30% too narrow, by our tests.", "With spin–orbit coupling a gap in r²SCAN is usually too narrow, so it needn't be nearer the real one than the gap without."], "caution": "Some of these results are doubtful; see the notes after them.", "structure": {"cell": {"a": 8.648, "b": 8.611, "c": 6.265, "beta": 131.18}, "sites": [["Au", "4a", 0, 0.0125, 0], ["Ga", "4a", 0.0865, 0.3797, 0.4597], ["S", "4a", 0.1691, 0.38, 0.1793], ["S", "4a", 0.2568, 0.1706, 0.7707]], "relaxed_in": "r²SCAN", "starting_structure": "a calculated one from the Alexandria database"}, "values": {"host_band_gap_eV": 2.15, "stable_charges": [1, -1], "transition_levels": [{"charges": "+1/-1", "above_valence_band_eV": 1.47, "below_conduction_band_eV": 0.68}], "formation_energy_with_fermi_level_at_valence_band_top_eV": {"+1": 0.64, "0": 2.42, "-1": 3.57, "-2": 5.97, "-3": 7.89}, "formation_energy_with_fermi_level_in_mid_gap_eV": 1.71, "growth_for_these_energies": {"favours_the_defect": "most", "chemical_potentials_from_elements_at_0_K_eV": {"Au": 0.0}, "in_equilibrium_with": ["the phases into which the crystal would decompose, in its place", "elemental Au"]}, "opposite_growth": {"chemical_potentials_from_elements_at_0_K_eV": {"Au": -0.08}, "in_equilibrium_with": ["the phases into which the crystal would decompose, in its place", "solid Au₂S from the Materials Project", "solid AuS from our own calculations"], "adds_to_formation_energy_eV": 0.08}, "capture_of_a_carrier": {"charge_before": -1, "captures": "hole", "zero_phonon_line_eV": 1.16, "relaxation_energy_eV": 0.57, "mean_phonon_energy_meV": null, "huang_rhys_factor": null, "classical_barrier_to_nonradiative_capture_eV": null, "emission_peak_if_radiative_eV": 0.58, "emission_width_at_300_K_eV": 0.41}}, "ground_state": {"method": "r²SCAN", "program": "our DFT code", "energy_above_hull_meV_per_atom": 34, "magnetic_order": "none"}, "notes_on_the_results": {"notes": ["Aligned by the mean electrostatic potential, HSE06's valence-band top lies 0.33 eV below r²SCAN's, and its conduction-band bottom 0.09 eV above r²SCAN's, whose gap is 1.72 eV with the supercell's settings. These values leave out spin–orbit coupling, which narrows the ground state's gap by 0.15 eV. Unless it is said below, a deep level stays put while those edges move, so its depth changes by that edge's shift.", "The level (+1/−1) takes more than one electron at once (negative U), and there the charge 0 lies 0.31 eV higher.", "At a charge of +1, it has 3 S at 2.39 to 2.59 Å and 1 Au at 2.90 Å. At a charge of −1, it has 2 Ga at 2.41 to 2.45 Å and 2 S at 2.42 to 2.56 Å, and one S atom has moved 1.2 Å away from it.", "At a charge of −3 it or the atoms near it can rearrange, but the best such structure that was found misses being stable by 0.03 eV where it comes nearest: it has 3 Ga at 2.48 to 2.57 Å and 2 Au at 2.75 to 2.89 Å, and 2 S atoms have moved 1.2 to 1.4 Å away from it.", "These energies put the crystal 34 meV per atom above its competing phases of other formulas, so it is taken as level with them, which narrows the chemical potentials' range or fixes them.", "At a charge of −1 the defect can capture a hole from the valence-band top, which frees 1.16 eV. The atoms then rearrange, by 68.5 amu^½ Å in mass-weighted distance, and give 0.57 eV to phonons, so the emission peaks at 0.58 eV. Of that relaxation, 0.06 eV is the correction for the cell's size, mostly for the ions' polarisation beyond it. The motion and its forces are only those within the cell. An atom moves by 1.5 Å or more, so that distance is too long if a like site lies nearer. By the forces that set off that motion, the phonons' mean energy is 19 meV, and so the Huang–Rhys factor is 30. That makes the band 0.24 eV wide at half its height in the cold, and 0.41 eV at 300 K. The two states' parabolas cross 0.15 eV up, which is the classical barrier to capture without light. Any error in HSE06's gap passes into these energies. This capture is at the level (0/−1), 1.16 eV above the valence-band top and 0.99 eV below the conduction-band bottom. That isn't among the levels above, since the state at a charge of 0 misses being stable by 0.31 eV where it comes nearest. In that state, with one unpaired electron and 37% of the atoms' spin on two Au, it has 3 S at 2.46 to 2.56 Å and 2 Au at 2.92 to 2.96 Å. One pair of parabolas doesn't describe so long a move, so the phonons' energy, the Huang–Rhys factor and the barrier can't be trusted. In our tests in GaN, this method's emission peaks were 0.15 to 0.9 eV too low.", "At a charge of −3 at least one starting structure didn't settle, or rearranged the whole cell, and is left out. Where Au has a partly filled d or f shell, its levels are less sure, since r²SCAN misplaces such a shell.", "These further numbers aren't settled. At a charge of 0 the search for a trapped electron found one that is bound by 0.81 eV, but only 23% of it lies on its leading atom. The distortion that traps the electron costs 0.64 eV, so that its light would peak at 0.69 eV.", "With the Fermi level at the valence-band top, the formation energy is 3.06 eV at a charge of +3. By these runs that charge is never stable, and in a larger cell the defect may not keep it.", "The remaining notes are on the crystal's structure and ground state.", "Learned potentials relaxed some other structures of this formula and put them higher, and DFT didn't calculate them, so one may still be lower."], "on_the_method": {"known_error": "This sort of defect wasn't checked systematically, but donors' levels deeper than 0.1 eV were 0.4 eV from measured ones on average, and anion vacancies' 0.6 eV; formation energies were 0.5 eV off for Schottky and Frenkel pairs, nearly all in halides, and a like calculation of neutral oxygen vacancies was 0.8 eV off."}}, "run_times": {"this_property": ["Our DFT code, r²SCAN single point (8 atoms, 60 k-points): 22 s on 4 vCPUs (Intel Xeon).", "Our DFT code, HSE06 single point with band energies (8 atoms, 60 k-points, bands at 4 k-points): 75 s on 16 vCPUs (Intel Xeon).", "Our DFT code, r²SCAN single point with band energies (8 atoms, 5×5×5 k-mesh, bands at 4 k-points): 6 s on 4 vCPUs (AMD EPYC).", "Our DFT code, r²SCAN DFPT Γ-point phonons, permittivity and Born charges with their ground state (8 atoms, 100 k-points, further k-points of its own for the field's response): 90 s on 16 vCPUs (Intel Xeon).", "pydefect, finite-size charge corrections, 23 runs: 2 to 4 s each on 4 vCPUs, summing to 51 s.", "Its runs, timed or not, include those on the perfect crystal, and any on an element, but not those behind its hull of competing phases."]}}